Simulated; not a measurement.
{"film": "amorphous InGaZnO₄ (cooled at 3 K/ps)", "defect": "one added H", "method": "Plane-wave PAW DFT in VASP 6.6.1, with the potentials In_d, Ga_d_GW, Zn, O and H, at 450 eV, in a periodic amorphous cell of about 72 metal atoms, made self-consistent at the one k-point (¼, ¼, ¼). Each run begins with a rough one in PBEsol, which in a charged cell gives a BRMIX warning, as it starts from neutral atoms. Every run is a single point at a structure that r²SCAN relaxed in our DFT code, in a cell that a learned potential had quenched. A defect's structure is a minimum from a search about one site. It needn't be the lowest there, nor its charge the stable one. The cell has one defect for about 100 O, and a uniform background cancels any charge. Its O are matched to the perfect film's by the least movement, which also names any vacant site, and a distance from the defect is from the nearest of that site and its H. r²SCAN and LAK are meta-GGAs, and HSE06 is a screened hybrid. A quadrupole coupling, as NMR sees it, is C_Q = eQV_zz/h, where V_zz is the largest principal value in size of the electric field gradient at the nucleus, with the atoms at rest and no spin. η is that tensor's asymmetry, from 0 to 1, and near 1 the sign of C_Q means little. Q is 2.85783 for ²H, −25.58 for ¹⁷O, 772 for ¹¹⁵In, 107 for ⁷¹Ga and 122 for ⁶⁷Zn, in mb (Pyykkö, Mol. Phys. 116, 1328, 2018), the last good to 8%. The cores are frozen, so their polarisation is left out. The atoms described are any H, any hydroxyl's O, the nearest metal to any H on metal and, where electrons are trapped, the nearby metal or pair of metals whose spheres gain most s electrons in r²SCAN. Beside an H, those must also match the metals that hold the electrons in our DFT code. If that leaves no O or no metal, the most changed one is added, which is that within 4 Å whose 1s level the defect moves most, up or down. In, Ga and Zn count as bonded to O within 2.65, 2.35 and 2.5 Å, and to H within 2.45, 2.2 and 2.25, and H to O within 1.3.", "film's_making": "The film is modelled by 8 cubic, periodic and stoichiometric cells of 168 atoms, with no surface and no hydrogen of their own. A learned potential cooled each from a melt, at 3 K/ps from 1,900 to 700 K, at no pressure. r²SCAN relaxed the cells to zero pressure, though a cube keeps a shear stress of about 1 GPa, and aged them: it put a vacancy (neutral, and +2) or a proton at each O, or a hydride beside each metal atom, relaxed, undid that and relaxed again, and kept any form that was over 0.04 eV lower with no O–O or metal–metal bond. A wider search can still find lower ones. A sputtered or ALD film isn't made so, and its structure may differ.", "known_errors": "Against PySCF's r²SCAN with all electrons in 11 small molecules, the gradients at In, Ga and Zn were on average 10 to 12% too small with the usual potentials, and 2 to 4% with semicore ones, which free the next s and p shells. With either they were about 4% too small at O, and 3% too large at H. In four cells of amorphous InGaZnO₄, semicore potentials raised In's by 10%, Ga's by 9% and Zn's by 4%. No value here is corrected for that. In five defects' cells with the usual potentials, a cutoff of 600 eV or four k-points moved an element's in r²SCAN by under 1% on average. No larger cell was tried, and no second code has repeated a film.", "lab_check": "Against seven measured couplings of Zn, Ga and O in crystalline oxides and hydroxides, r²SCAN's median miss was 20%, which misses our bar of 15%, LAK's 20% and HSE06's 18%. r²SCAN's were 20 to 26% too small at three Ga, 43% at the one Zn, and up to 17% too large at three O. With semicore potentials, which we tried afterwards, its median miss was 18%. We found none at In or H, or in a film.", "series": "Quadrupole couplings: added H atoms in amorphous InGaZnO₄ (cooled at 3 K/ps)", "cell": {"name": "cell 1, site 140", "atoms_with_no_defect": "In24 Ga24 Zn24 O96", "side_Å": 12.86, "film's_density_g/cm³": 5.88}, "charge": "+1", "hydrogen_is": "a hydroxyl", "atoms_within_4_Å_of_the_defect_or_described_below,_by_their_numbers_in_this_cell,_xyz_in_Å": "H 168: 0.00 0.00 0.00; O 152: 0.47 -0.85 0.01; O 164: -0.72 1.74 1.09; O 96: 0.00 1.16 -2.13; Zn 57: 1.46 -0.93 1.71; In 19: 1.31 -1.47 -1.83; Zn 53: -1.84 0.33 -2.22; O 140: 2.31 0.80 1.56; Ga 31: 1.75 1.64 -1.77; Zn 60: 1.14 2.37 1.47; Ga 29: -0.84 0.91 2.81; O 161: -2.33 -0.43 2.10; O 105: -1.02 -1.41 -2.77; O 155: 0.14 -0.66 3.25; O 149: -3.35 0.00 -0.95; O 131: -2.08 -2.79 0.10; Ga 34: -1.43 -2.83 -1.60; Ga 33: -1.99 2.91 0.46; Zn 51: -1.26 -1.95 2.74; O 72: 2.73 0.15 -2.33; O 84: 2.51 2.57 -0.42; O 165: 0.35 -3.31 -1.64; In 21: -3.59 -1.42 0.63; O 98: 3.14 -2.23 -0.95", "about_this_form": ["The film doesn't go back once this defect is undone, so its changes include a lasting rearrangement."], "nuclei": [{"nucleus": "²H of atom 168", "is": "a hydroxyl's H", "neighbours_(and_how_many_O_each_metal_has)": "nearest O at 0.971 and 2.18 Å; its O has Zn at 1.97 Å (4 O), In at 2.12 Å (6 O)", "C_Q_MHz": {"r²SCAN": 0.278, "LAK": 0.277, "HSE06": 0.279}, "η": {"r²SCAN": 0.06, "LAK": 0.06, "HSE06": 0.06}}, {"nucleus": "¹⁷O of atom 152", "is": "a hydroxyl's O", "neighbours_(and_how_many_O_each_metal_has)": "Zn at 1.97 Å (4 O), In at 2.12 Å (6 O); H at 0.971 Å", "from_the_defect_Å": 0.97, "in_the_perfect_film": "Ga at 1.86 Å (4 O), Zn at 1.94 Å (4 O), In at 2.09 Å (5 O)", "moved_from_there_Å": 0.67, "in_the_perfect_film_in_r²SCAN": {"C_Q_MHz": 4.95, "η": 0.4}, "C_Q_MHz": {"r²SCAN": 6.64, "LAK": -6.47, "HSE06": 6.8}, "η": {"r²SCAN": 0.88, "LAK": 1.0, "HSE06": 0.85}}, {"nucleus": "⁶⁷Zn of atom 60", "is": "the most changed metal within 4 Å", "neighbours": "O at 1.96, 1.96, 2.00, 2.14 and 2.34 Å; nearest metal Ga at 2.80 Å", "from_the_defect_Å": 3.02, "in_the_perfect_film": "O at 1.93, 1.94, 1.94 and 2.11 Å; nearest metal Zn at 2.73 Å", "moved_from_there_Å": 0.26, "in_the_perfect_film_in_r²SCAN": {"C_Q_MHz": 31.1, "η": 0.42}, "C_Q_MHz": {"r²SCAN": -20.7, "LAK": -21.0, "HSE06": -21.3}, "η": {"r²SCAN": 0.92, "LAK": 0.93, "HSE06": 0.91}}], "other_atoms_within_4_Å": {"columns": "the atom (and its neighbours), its distance from the defect in Å, C_Q in MHz in the perfect film in r²SCAN, the same here in r²SCAN, LAK and HSE06, and η here in r²SCAN", "rows": ["O 164 (Ga2Zn) 2.18 5.43 -4.62 -4.41 -4.80 0.86", "O 96 (GaZn2) 2.43 -4.33 -4.96 -4.71 -5.13 0.89", "Zn 57 (4 O) 2.44 15.9 -7.4 -7.6 -7.7 0.97", "In 19 (6 O, was 5 O) 2.69 191 200 197 208 0.50", "Zn 53 (4 O) 2.90 16.4 15.6 15.9 16.0 0.79", "O 140 (GaZn2) 2.90 2.78 3.48 3.35 3.58 0.26", "Ga 31 (4 O) 2.98 19.0 -23.2 -23.3 -24.6 0.86", "Ga 29 (5 O) 3.07 -16.5 -6.0 -6.0 -6.1 0.46", "O 161 (In2GaZn) 3.17 4.16 4.15 3.86 4.34 0.14", "O 105 (In2GaZn, was InGaZn) 3.27 5.32 3.80 3.60 3.89 0.82", "O 155 (GaZn3) 3.32 2.30 2.23 2.22 2.25 0.25", "O 149 (InZn3) 3.48 -1.55 -1.77 -1.72 -1.77 0.50", "O 131 (InGaZn) 3.48 4.91 5.17 4.85 5.33 0.04", "Ga 34 (4 O) 3.55 23.7 22.9 22.8 23.6 0.69", "Ga 33 (4 O) 3.55 19.6 -20.0 -20.1 -20.9 0.90", "Zn 51 (4 O) 3.59 27.3 25.8 26.2 26.3 0.86", "O 72 (In3Ga) 3.59 2.82 -2.05 -1.99 -2.07 0.37", "O 84 (Ga2Zn2) 3.62 4.86 4.75 4.56 4.86 0.56", "O 165 (In2Ga) 3.71 5.19 5.01 4.58 5.31 0.17", "In 21 (6 O) 3.91 -76 -114 -114 -119 0.38", "O 98 (In2Ga) 3.97 5.45 5.30 4.88 5.59 0.45"]}, "run_times": ["r²SCAN ground state, with core levels and field gradients, in VASP, 2 runs (168 to 169 atoms): 471 to 571 s each on 16 vCPUs (Intel Xeon).", "LAK ground state, with core levels and field gradients, in VASP (169 atoms): 701 s on 16 vCPUs (AMD EPYC).", "HSE06 ground state, with core levels and field gradients, in VASP (169 atoms): 3,287 s on 16 vCPUs (AMD EPYC)."]}